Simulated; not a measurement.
{"material": "amorphous SiO₂/largely crystalline HfO₂ with an oxide layer of 75% Ta and 25% Cs", "family": "dipole layers between amorphous silica and largely crystalline hafnia", "design": {"dopant": "Ta", "codopant": "Cs", "share": 25}, "added_cations_1e14_per_cm2": {"Cs": 1.81, "Ta": 5.44}, "method": "Learned potentials made this structure. NEP89 quenched the two films, and PET-MAD relaxed them, and then, with every mass set to 25 u, melted the middle of the stack at 5000 K, held it at 3200 K for 4.5 ps, cooled it to 1400 K in 9 ps and then to 100 K, and relaxed it. r²SCAN at 500 eV (PAW, Γ point, dipole correction) then relaxed it for up to 12 steps, towards 0.12 eV/Å. Atoms tagged 0 stayed where the potentials put them, and those tagged 2 moved as one body. The undoped stacks' and crystalline oxides' values were calculated beforehand in the DFT code, with the same PAW files. A threshold shift is the vacuum step of a blank, which is the same stack with a layer of HfO₂, less this stack's.", "check_against_measurements": "This method missed its check: for six elements, differences between mean shifts were 0.32 V off, where 0.25 was allowed and predicting no change gives 0.44. That supports a large change's direction, and not its size. The other quantities are unchecked. No measured shift was compared for Cs.", "limits": "There is no silicon channel, gate metal or fixed charge, and the layer was put at the interface by hand. The potentials have no explicit long-range electrostatics. PET-MAD's energies favour large dipoles more than r²SCAN's do, so it probably exaggerates differences between layers. The slab's free faces can set its gap. The melt's height is fixed by an assumed volume for each oxide, which the added thickness mostly repeats.", "note": "This is one small glass. Its step scatters from glass to glass by 0.6 to 1.2 V, depending on the layer, so only the mean of many is a prediction. A state's shares are as the DFT code divides it among the atoms, and another division would give other shares.", "zero_of_the_shifts": "The blank only adds HfO₂ to HfO₂, which should shift nothing, yet its vacuum step lies 0.26 ± 0.05 V from that of the stack with no layer, for an unknown cause. So the zero of these shifts is unsure by about that much, and those from the blank were mostly more negative than the measured ones.", "threshold_shift_of_all_cells_V": {"mean": -0.837, "standard_error": 0.093, "cells": 128, "mean_from_the_stack_with_no_layer": -0.572}, "r2SCAN": {"vacuum_step_hafnia_less_silica_eV": -1.006, "slab_gap_eV": 3.97, "highest_filled_state_shares": {"Si": 0.01, "O": 0.94, "Hf": 0.0, "Ta": 0.03, "Cs": 0.01}, "lowest_empty_state_shares": {"Si": 0.0, "O": 0.38, "Hf": 0.06, "Ta": 0.56, "Cs": 0.0}, "threshold_shift_V": -1.086, "largest_force_left_eV_per_angstrom": 0.344, "dopants": {"Cs": {"effective_coordination_number": 6.51, "oxygen_bond_angstrom": 3.124, "share_of_its_oxygens_on_Si": 0.21, "share_of_its_oxygens_on_Hf": 0.57}, "Ta": {"effective_coordination_number": 5.01, "oxygen_bond_angstrom": 1.944, "share_of_its_oxygens_on_Si": 0.13, "share_of_its_oxygens_on_Hf": 0.61}}, "Si_O_Si_bridges": 46, "oxygens_on_one_Si": 4, "O_O_bonds": 0}, "structure_from_the_learned_potentials": {"cell_angstrom": [10.5, 10.5, 30.0], "elements": "Si O Si Si Si O O O O Si O O Si O O O O O Si O O Si O O Si Si O Si O Si O O O O Si O O Si O Si O O O Si Si O Si Si Si O Si O O O Si O O O O O O O O Si O O O O O Si O O O Hf Hf Hf Hf Hf Hf O Hf O Hf O O O O O Hf Hf O O O O Hf O O O Hf O O O O O Hf O O O O Hf Hf Hf Hf O O O O O O O O Hf O Hf O O O Hf O O O O Hf O O O O Hf O Hf O O Hf O Ta O O O O O O O Cs O O Cs Ta O Ta Ta O O O O O Ta Ta O", "tags": "111101100011101111100011001001100010010001111001001111000110010000110111121221211111212122211222211112121211212212112211112112211122112222221222111111111111111111111111", "positions_angstrom": [[8.917, 0.88, 14.465], [8.834, 0.368, 12.874], [6.911, 7.937, 11.437], [2.292, 7.309, 9.552], [8.864, 7.868, 6.41], [10.225, 2.208, 11.843], [1.196, 6.399, 10.381], [5.533, 2.681, 6.748], [7.373, 4.471, 6.108], [2.384, 2.802, 8.963], [3.898, 9.114, 12.879], [9.316, 4.093, 10.38], [5.426, 5.443, 11.778], [10.433, 10.126, 8.638], [4.727, 10.197, 10.572], [8.806, 1.018, 9.976], [8.404, 8.081, 10.733], [3.127, 1.597, 9.729], [7.703, 7.44, 9.359], [9.747, 3.645, 5.459], [7.304, 3.575, 8.552], [9.928, 2.061, 5.839], [6.734, 6.424, 12.126], [8.715, 8.095, 17.439], [4.35, 5.27, 8.868], [6.373, 3.944, 7.258], [2.834, 8.288, 10.729], [0.784, 9.171, 7.626], [3.167, 4.187, 8.748], [0.805, 6.192, 11.969], [0.885, 4.562, 12.078], [6.188, 0.344, 5.729], [8.029, 0.079, 7.574], [1.421, 7.861, 8.312], [0.174, 3.523, 11.053], [2.064, 2.247, 7.5], [4.922, 0.519, 8.081], [5.942, 2.415, 11.847], [10.311, 8.581, 6.489], [8.949, 4.845, 6.24], [3.718, 6.763, 8.947], [1.86, 7.112, 12.842], [7.465, 7.425, 14.737], [8.51, 4.53, 9.08], [4.613, 0.982, 9.613], [1.906, 10.106, 6.943], [2.13, 1.106, 6.366], [8.841, 1.402, 11.594], [5.07, 1.144, 6.581], [5.334, 5.141, 7.599], [5.048, 10.072, 12.148], [6.4, 9.167, 12.326], [5.517, 2.162, 10.286], [7.769, 5.864, 9.508], [7.746, 10.481, 5.968], [3.649, 1.097, 5.783], [9.071, 6.394, 5.735], [5.195, 5.09, 10.23], [5.511, 3.918, 12.418], [9.815, 1.931, 7.468], [0.899, 1.515, 5.368], [5.272, 1.113, 12.683], [9.45, 4.824, 7.797], [9.256, 0.728, 8.407], [8.181, 7.773, 7.895], [7.981, 8.925, 5.529], [4.224, 6.443, 12.282], [7.539, 2.338, 11.85], [8.751, 1.072, 5.251], [3.23, 7.754, 12.211], [6.206, 7.85, 9.928], [1.083, 3.139, 9.8], [1.918, 9.044, 20.874], [7.069, 9.133, 24.32], [5.307, 7.514, 19.41], [8.819, 6.548, 23.221], [5.316, 1.297, 23.218], [3.656, 4.823, 20.58], [5.317, 6.546, 23.222], [9.627, 0.205, 18.928], [7.143, 4.836, 20.62], [0.109, 8.297, 19.39], [7.671, 3.289, 16.224], [1.696, 6.252, 20.974], [1.816, 10.428, 24.689], [8.871, 6.199, 21.129], [0.072, 5.14, 22.741], [1.882, 3.752, 20.707], [0.068, 9.135, 24.32], [1.817, 6.547, 23.225], [0.064, 10.389, 22.736], [1.743, 1.024, 20.79], [3.623, 8.774, 19.016], [3.565, 10.384, 22.734], [0.068, 3.883, 24.322], [7.068, 2.41, 22.93], [1.815, 2.733, 24.746], [7.082, 6.262, 19.181], [8.747, 7.537, 19.574], [8.77, 8.968, 21.044], [0.006, 2.898, 19.262], [8.819, 7.984, 24.747], [3.78, 1.016, 19.001], [5.317, 10.425, 24.691], [6.974, 10.127, 20.689], [0.068, 7.666, 22.93], [5.872, 2.799, 17.061], [7.689, 1.885, 14.8], [8.815, 10.426, 24.695], [3.626, 10.199, 20.56], [8.819, 1.298, 23.22], [3.568, 9.133, 24.319], [0.052, 9.949, 20.631], [1.817, 7.987, 24.749], [5.346, 6.241, 21.102], [7.448, 5.458, 16.58], [7.069, 10.383, 22.735], [3.567, 7.659, 22.933], [5.281, 8.971, 20.902], [9.733, 3.874, 16.412], [7.383, 3.399, 19.044], [5.427, 2.376, 18.998], [0.067, 2.417, 22.927], [2.073, 2.291, 19.154], [2.176, 3.013, 15.004], [7.068, 7.66, 22.931], [8.814, 5.175, 24.692], [2.026, 7.557, 19.398], [6.63, 9.599, 16.677], [5.365, 1.03, 21.065], [5.318, 2.733, 24.744], [3.564, 5.132, 22.739], [0.061, 4.675, 20.669], [7.092, 8.765, 19.163], [7.065, 5.134, 22.736], [3.566, 2.41, 22.931], [5.315, 5.174, 24.694], [3.566, 3.882, 24.322], [8.819, 2.734, 24.748], [1.815, 1.299, 23.216], [1.5, 1.476, 17.373], [5.318, 7.984, 24.745], [7.068, 3.881, 24.32], [1.817, 5.176, 24.701], [8.175, 10.212, 17.368], [8.946, 10.194, 15.608], [3.654, 6.23, 19.187], [8.112, 4.509, 14.239], [7.025, 0.827, 19.007], [3.676, 3.515, 18.915], [1.473, 6.922, 17.486], [8.75, 1.061, 21.081], [4.008, 5.01, 15.988], [10.114, 6.278, 15.424], [9.968, 5.669, 18.891], [3.855, 0.011, 16.03], [8.778, 6.159, 14.143], [9.828, 6.533, 12.565], [7.131, 7.276, 16.642], [0.807, 2.62, 16.041], [8.838, 3.637, 20.948], [10.334, 1.616, 14.736], [8.55, 1.744, 17.337], [5.428, 3.729, 20.63], [5.413, 7.318, 17.297], [8.795, 2.104, 19.419], [0.254, 5.552, 17.159], [1.512, 4.211, 17.323]]}, "structure_after_r2SCAN": {"cell_angstrom": [10.5, 10.5, 30.0], "elements": "Si O Si Si Si O O O O Si O O Si O O O O O Si O O Si O O Si Si O Si O Si O O O O Si O O Si O Si O O O Si Si O Si Si Si O Si O O O Si O O O O O O O O Si O O O O O Si O O O Hf Hf Hf Hf Hf Hf O Hf O Hf O O O O O Hf Hf O O O O Hf O O O Hf O O O O O Hf O O O O Hf Hf Hf Hf O O O O O O O O Hf O Hf O O O Hf O O O O Hf O O O O Hf O Hf O O Hf O Ta O O O O O O O Cs O O Cs Ta O Ta Ta O O O O O Ta Ta O", "tags": "111101100011101111100011001001100010010001111001001111000110010000110111121221211111212122211222211112121211212212112211112112211122112222221222111111111111111111111111", "positions_angstrom": [[9.542, 0.708, 14.179], [9.159, 0.184, 12.659], [6.93, 7.901, 11.452], [2.292, 7.301, 9.544], [8.864, 7.868, 6.41], [10.208, 2.258, 11.819], [1.21, 6.38, 10.365], [5.533, 2.681, 6.748], [7.373, 4.471, 6.108], [2.384, 2.802, 8.963], [3.926, 9.054, 12.861], [9.327, 4.144, 10.377], [5.425, 5.401, 11.753], [10.433, 10.126, 8.638], [4.721, 10.174, 10.563], [8.799, 1.054, 9.932], [8.415, 8.046, 10.73], [3.15, 1.616, 9.736], [7.69, 7.441, 9.359], [9.747, 3.645, 5.459], [7.304, 3.575, 8.552], [9.928, 2.061, 5.839], [6.69, 6.399, 12.107], [9.431, 8.139, 17.209], [4.35, 5.27, 8.868], [6.373, 3.944, 7.258], [2.829, 8.29, 10.71], [0.784, 9.171, 7.626], [3.167, 4.187, 8.748], [0.832, 6.156, 11.958], [0.988, 4.527, 12.036], [6.188, 0.344, 5.729], [8.029, 0.079, 7.574], [1.421, 7.861, 8.312], [0.19, 3.548, 11.022], [2.064, 2.247, 7.5], [4.922, 0.519, 8.081], [5.964, 2.351, 11.856], [10.311, 8.581, 6.489], [8.949, 4.845, 6.24], [3.718, 6.763, 8.947], [1.858, 7.116, 12.811], [7.874, 7.42, 14.52], [8.503, 4.542, 9.077], [4.622, 0.971, 9.617], [1.906, 10.106, 6.943], [2.13, 1.106, 6.366], [8.899, 1.355, 11.54], [5.07, 1.144, 6.581], [5.334, 5.141, 7.599], [5.054, 10.034, 12.132], [6.422, 9.155, 12.321], [5.568, 2.114, 10.287], [7.725, 5.862, 9.472], [7.746, 10.481, 5.968], [3.649, 1.097, 5.783], [9.071, 6.394, 5.735], [5.196, 5.04, 10.212], [5.564, 3.874, 12.393], [9.815, 1.931, 7.468], [0.899, 1.515, 5.368], [5.258, 1.068, 12.686], [9.45, 4.824, 7.797], [9.256, 0.728, 8.407], [8.181, 7.773, 7.895], [7.981, 8.925, 5.529], [4.188, 6.38, 12.226], [7.552, 2.166, 11.922], [8.751, 1.072, 5.251], [3.229, 7.719, 12.176], [6.207, 7.861, 9.94], [1.051, 3.108, 9.756], [2.541, 8.736, 20.574], [7.669, 8.826, 23.98], [5.882, 7.208, 19.134], [9.419, 6.242, 22.881], [5.916, 0.99, 22.879], [4.246, 4.52, 20.247], [5.917, 6.24, 22.882], [10.32, -0.028, 18.59], [7.741, 4.559, 20.303], [0.712, 8.002, 19.133], [8.278, 3.135, 15.937], [2.287, 5.943, 20.635], [2.416, 10.121, 24.35], [9.477, 5.914, 20.795], [0.672, 4.834, 22.402], [2.499, 3.443, 20.367], [0.668, 8.829, 23.981], [2.417, 6.24, 22.886], [0.664, 10.083, 22.397], [2.318, 0.71, 20.391], [4.21, 8.496, 18.685], [4.166, 10.078, 22.395], [0.668, 3.577, 23.983], [7.669, 2.103, 22.591], [2.415, 2.427, 24.406], [7.658, 5.962, 18.884], [9.337, 7.254, 19.241], [9.336, 8.7, 20.669], [0.632, 2.676, 18.918], [9.419, 7.678, 24.408], [4.392, 0.743, 18.66], [5.917, 10.119, 24.352], [7.561, 9.827, 20.337], [0.669, 7.359, 22.591], [6.498, 2.641, 16.767], [8.34, 1.688, 14.633], [9.416, 10.12, 24.356], [4.218, 9.911, 20.221], [9.419, 0.991, 22.88], [4.168, 8.826, 23.979], [0.682, 9.651, 20.319], [2.417, 7.68, 24.409], [5.93, 5.925, 20.781], [8.548, 5.707, 16.282], [7.67, 10.076, 22.395], [4.167, 7.353, 22.594], [5.858, 8.679, 20.596], [10.333, 3.716, 15.884], [7.997, 3.156, 18.732], [6.02, 2.118, 18.668], [0.667, 2.111, 22.588], [2.679, 2.018, 18.774], [2.742, 2.966, 14.53], [7.669, 7.353, 22.592], [9.415, 4.869, 24.352], [2.619, 7.266, 19.07], [7.354, 9.453, 16.403], [5.986, 0.736, 20.698], [5.918, 2.427, 24.405], [4.164, 4.826, 22.399], [0.691, 4.42, 20.318], [7.602, 8.41, 18.827], [7.665, 4.827, 22.397], [4.167, 2.104, 22.592], [5.916, 4.868, 24.355], [4.166, 3.575, 23.982], [9.419, 2.428, 24.408], [2.415, 0.992, 22.877], [2.172, 1.34, 16.933], [5.918, 7.678, 24.406], [7.668, 3.575, 23.98], [2.417, 4.87, 24.362], [8.995, 10.153, 17.072], [9.664, 10.026, 15.308], [4.234, 5.934, 18.861], [8.183, 4.329, 14.172], [7.729, 0.567, 18.659], [4.275, 3.243, 18.546], [2.043, 6.731, 17.156], [9.37, 0.769, 20.75], [4.612, 4.804, 15.666], [10.789, 6.153, 15.038], [10.559, 5.43, 18.559], [4.322, -0.576, 15.919], [9.062, 5.935, 14.259], [9.835, 6.388, 12.525], [7.69, 7.509, 16.428], [1.442, 2.5, 15.608], [9.463, 3.357, 20.634], [10.986, 1.409, 14.336], [9.304, 1.625, 17.065], [6.021, 3.432, 20.288], [5.996, 7.091, 16.998], [9.422, 1.906, 19.158], [0.784, 5.406, 16.769], [2.043, 4.049, 16.927]]}, "run_times": ["melt and quench of 2 cells with the learned potential PET-MAD, 64 runs (168 atoms): 2,110 to 6,771 s each on 4 vCPUs (AMD EPYC, Intel Xeon).", "r²SCAN relaxation, 128 runs (168 atoms): 144 to 1,174 s each on 16 vCPUs (AMD EPYC, Intel Xeon).", "HSE06 single point, 4 runs (168 atoms): 467 to 1,101 s each on 16 vCPUs (AMD EPYC)."]}